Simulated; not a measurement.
{"step": "SiHCH3* → SiCH3* + H*", "face": "PtSi(011)", "about": "Part of a network of reactions for the thermal atomic layer deposition of PtSi on itself. The slab was cut from the crystal at rev-vdW-DF2's lattice (a = 5.657, b = 3.626, c = 5.967 Å), and is 8.2 Å thick, with its lowest 50% of atoms held and Si outermost. In rev-vdW-DF2 it had the lowest surface energy of 37 endings of 9 low-index faces that aren't polar, each in its smallest cell, at chemical potentials midway between those of the film's equilibria with its two neighbouring solids. In rev-vdW-DF2's tests of this slab with Cl, CO and an adatom, a finer k-mesh than the energies' moved an energy of adsorption by up to 0.02 eV (1.4%), and more held layers by 0.11 eV (9.7%), where the percentages are of those energies' mean size.", "method": "Plane-wave PAW DFT in our DFT code. rev-vdW-DF2 made the structures and vibrations, from starts that learned potentials proposed, and r²SCAN+rVV10, optB88-vdW and RPBE are single points on those structures. optB88-vdW is close kin to rev-vdW-DF2, so their agreement shows little, and RPBE has no dispersion, so it binds large fragments too weakly. A star marks what is adsorbed. Each fragment is alone in its cell on a clean face, where a film that grows is crowded and rough. Energies are electronic, with no zero-point energy unless they say so. The slab is Pt48Si48, with its lowest 48 atoms held, in a cell of 1.58 nm² by 25 Å, with a dipole correction. Its k-mesh is 2×2 shifted for structures and 2×2 shifted for energies, which are extrapolated from a Gaussian smearing of 0.2 eV. Each energy had a search for lower electronic states. rev-vdW-DF2's also tested for a magnet, and the other methods have spin only where it found one. Wavenumbers are with the slab held still, so by the reduced mass the stretch of a bond to one of its atoms is too low, by up to about half where that atom is much the lighter. Reactants and products are each at their lowest found, and apart, from runs that aren't among those timed here. Atoms count as bonded within 1.22 times the sum of their covalent radii plus 0.1 Å, and hollows of different stacking aren't told apart.", "search": "The learned potential PET-MAD began 18 scans and 40 guesses with the bonds half made, and refined the lowest, which it also tried at 24 other places. Another learned potential climbed from 32 copies of the lowest tops. DFT tried 4 of the lowest paths, and a lower one may exist. Moves between sites and conformers are taken to be faster than the step. One calculator jumped between all these structures, which is the likely cause of any warning on its trajectory's energy.", "known_errors": ["Against 15 barriers of small molecules on Ru, Rh, Ir and NiAl, derived from measurements (three are those of functionals that match molecular beams, one of them RPBE), the mean absolute error was 0.41 eV (46% of the mean size) in rev-vdW-DF2, 0.50 (55%) in r²SCAN+rVV10, 0.35 (39%) in optB88-vdW and 0.16 (18%) in RPBE. On average rev-vdW-DF2 put the 7 from the gas 0.56 eV (77%) too low, the 5 splittings on the surface 0.29 eV (31%) too low and the 3 recombinations 0.28 eV (22%) too high. In rev-vdW-DF2, 29 differences between them of over 0.2 eV (0.87 on average) were 58% off, and 86% had the right sign. So rev-vdW-DF2 missed our pass mark (0.2 eV and 25%, with differences under 50% off and 85% right in sign). RPBE met it. Trends between faces are barely tested. No measured case had a halogen, a precursor or a large ligand, or was on Mo or a silicide.", "A random 162 steps were searched again on PET-MAD alone, about three times as hard and from another seed. In rev-vdW-DF2 its top was over 0.1 eV lower (about 14% of a typical barrier) in 24, and that much higher in 11. Only 10 of the lower ones were converged saddles that lead to the products, and those were at most 0.5 eV lower.", "As a test of the program alone, VASP made r²SCAN+rVV10 single points on the same structures for 1099 steps of smaller fragments without spin. Its barriers differed from our DFT code's by a mean 0.004 eV (0.6% of their mean size), and by at most 0.03."], "outcome": "The top is a saddle that was converged on DFT's forces, with a negative curvature along its mode. DFT relaxations from its two sides gave the structures before and after it. Those could stop at 0.05 eV/Å, so either may be a shelf and no true minimum.", "top_above_the_reactants_eV": {"rev-vdW-DF2": 0.39, "r²SCAN+rVV10": 0.46, "optB88-vdW": 0.44, "RPBE": 0.49, "range": "0.10 eV, 22% of their mean size (0.07 eV without RPBE)"}, "reaction_energy_eV": {"rev-vdW-DF2": -0.48, "r²SCAN+rVV10": -0.51, "optB88-vdW": -0.45, "RPBE": -0.47, "range": "0.06 eV, 13% of their mean size (0.06 eV without RPBE)", "signs": "agree"}, "rates": {"about": "By transition-state theory, at kT/h over the highest in free energy of the top and the two sides, with no tunnelling, diffusion or count of equivalent paths. Where two fragments meet, a constant is per site, and is to be multiplied by both coverages. The adsorbate's atoms vibrate harmonically on a rigid slab, with imaginary modes and those under 50 cm⁻¹ raised to that, which understates the entropy of what is loosely bound.", "°C": [200, 300, 400], "forward": {"rev-vdW-DF2_zero_point_change_to_the_top_eV": -0.05, "rev-vdW-DF2_prefactor_over_the_top_at_300_°C_per_s": "4.6e+12", "log10_rate_constant_per_s": {"rev-vdW-DF2": [9.0, 9.7, 10.1], "r²SCAN+rVV10": [8.3, 9.1, 9.6], "optB88-vdW": [8.5, 9.3, 9.8], "RPBE": [7.9, 8.8, 9.4], "range": [1.1, 0.9, 0.7], "range_without_RPBE": [0.7, 0.6, 0.5]}}, "backward": {"rev-vdW-DF2_zero_point_change_to_the_top_eV": -0.04, "rev-vdW-DF2_prefactor_over_the_top_at_300_°C_per_s": "7.7e+12", "log10_rate_constant_per_s": {"rev-vdW-DF2": [4.0, 5.6, 6.7], "r²SCAN+rVV10": [3.0, 4.7, 6.0], "optB88-vdW": [3.9, 5.5, 6.6], "RPBE": [3.0, 4.8, 6.0], "range": [1.0, 0.9, 0.7], "range_without_RPBE": [1.0, 0.9, 0.7]}}}, "in_rev-vdW-DF2": {"apart": {"SiHCH3*": "Si to 1 Pt and 1 Si", "SiCH3*": "Si to 2 Pt and 1 Si", "H*": "H to 1 Si"}, "along_the_path": {"before": {"eV_against_the_top_on_the_structures_mesh": -0.32, "parting_Si5–H6_Å": 1.5, "bonded": "Si to 2 Pt"}, "top": {"eV_against_the_top_on_the_structures_mesh": 0.0, "parting_Si5–H6_Å": 2.35, "bonded": "Si to 2 Pt; H to 1 Si"}, "after": {"eV_against_the_top_on_the_structures_mesh": -0.73, "parting_Si5–H6_Å": 3.97, "bonded": "Si to 3 Pt and 2 Si; H to 1 Si"}}, "at_the_top": {"bonds_to_the_slab_Å": {"Si5–Pt(s)": [2.32, 2.34], "H6–Si(s)": [1.54]}, "own_bonds_Å": {"C1–H2": 1.1, "C1–H3": 1.1, "C1–H4": 1.1, "C1–Si5": 1.87}, "bader_charge_e": 0.42, "bader_charges_e": {"C1": -0.75, "H2": 0.05, "H3": 0.05, "H4": 0.06, "Si5": 1.65, "H6": -0.62}, "work_function_eV": {"clean": 5.07, "with_it": 4.63}, "d_band_centre_of_the_bonded_atoms_when_clean_eV": -3.4, "largest_move_of_a_slab_atom_Å": 0.3, "wavenumbers_cm-1": "94i 66 113 142 238 282 341 649 683 709 746 1207 1372 1384 1850 2933 3014 3036", "structure_Å": "C1 0.00 0.00 2.54; H2 -0.91 0.57 2.78; H3 0.15 -0.80 3.28; H4 0.87 0.68 2.57; Si5 -0.09 -0.71 0.81; H6 -2.32 -1.27 1.29; Pt(s) -0.92 0.27 -1.14; Pt(s) 1.19 -1.93 -0.69; Si(s) -2.87 -1.01 -0.12"}}, "run_times": ["a search for a fragment's poses with the learned potential PET-MAD (102 atoms): 164 s on 16 vCPUs (AMD EPYC).", "a search for a step's saddles with the learned potential PET-MAD (102 atoms): 572 s on 16 vCPUs (Intel Xeon).", "rev-vdW-DF2 search for a saddle and its ends in our DFT code, with the learned potential PET-MAD choosing the steps, 2 runs (102 atoms): 553 to 1,700 s each on 16 vCPUs (AMD EPYC).", "rev-vdW-DF2 relaxation of a slab in our DFT code (96 atoms): 43 s on 16 vCPUs (AMD EPYC).", "rev-vdW-DF2 single point on a slab in our DFT code, with a search for lower electronic states, 3 runs (96 to 102 atoms): 25 to 511 s each on 16 vCPUs (AMD EPYC).", "r²SCAN+rVV10 single point on a slab in our DFT code, with a search for lower electronic states, 2 runs (96 to 102 atoms): 137 to 357 s each on 16 vCPUs (AMD EPYC, Intel Xeon).", "optB88-vdW single point on a slab in our DFT code, with a search for lower electronic states, 2 runs (96 to 102 atoms): 42 to 76 s each on 16 vCPUs (AMD EPYC, Intel Xeon).", "RPBE single point on a slab in our DFT code, with a search for lower electronic states, 2 runs (96 to 102 atoms): 25 to 38 s each on 16 vCPUs (AMD EPYC).", "searches for saddles and their ends with a learned potential, and not DFT (102 atoms): 18 s on one shared H100.", "rev-vdW-DF2 force constants of an adsorbate by finite differences in our DFT code (102 atoms): 764 s on 16 vCPUs (AMD EPYC)."]}